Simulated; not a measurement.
{"formula": "Ti2TaTe6", "space_group": "C2/m", "property": "optical response and colour of a metal", "method": {"name": "r²SCAN+rVV10", "program": "dft", "known_error": "In our tests on 21 metals, its reflectance near 633 nm missed the measured one by 4 percentage points in the median, but by 19 to 28 in copper, TiN and AuAl₂, and in an earlier test by 38 in VN."}, "notes": ["The spectrum is that of independent particles, without local fields or spin–orbit coupling. The free electrons' damping isn't calculated, but taken as 0.1 eV. The transitions between bands are smeared by 0.1 eV, and their lifetimes, which would smooth peaks and dips, are left out.", "A reflectance is a flat surface's at normal incidence, and the colour is that of its mirror reflection in daylight. They and ε are means over polarisations. The film is free-standing and has that mean ε, and the sunlight is AM1.5G. The sphere is far smaller than the wavelength, and a value for a range is a mean over photon energy. The dip is the lowest clear local minimum from 390 to 750 nm, and its place is only rough.", "Local fields would change ε most for light polarised perpendicular to its layers.", "The lowest plasmon is taken as the first energy at which ε₁ rises through zero with an ε₂ under 2, or under 5 if that zero is sharp. The strongest peak of energy loss can lie far higher. Over 8 eV ε₁ often grazes zero, so the plasmon can be many eV wide, and another zero could have counted. Its energy hasn't been tested against measurement."], "structure": {"cell": {"a": 14.957, "b": 3.757, "c": 9.361, "beta": 110.21}, "sites": [["Ti", "4i", 0.3333, 0, 0.666], ["Ta", "2a", 0, 0, 0], ["Te", "4i", 0.0261, 0, 0.3091], ["Te", "4i", 0.3071, 0, 0.3593], ["Te", "4i", 0.3571, 0, 0.9736]], "relaxed_in": "r²SCAN+rVV10", "starting_structure": "a calculated one from the Alexandria database"}, "values": {"unscreened_plasma_energy_of_free_electrons_eV": 3.06, "least_unscreened_plasma_energy_over_polarisations_eV": 1.19, "polarisation_of_plasmon_and_onset": "in the direction in which the crystal conducts best", "lowest_plasmon_eV": 17.88, "interband_onset_eV": null, "reflectance_percent": {"450 nm": 34, "550 nm": 32, "633 nm": 35, "650 nm": 37}, "permittivity_at_633_nm": {"ε1": 3.7, "ε2": 6.6}, "dip_in_reflectance": {"wavelength_nm": 580, "reflectance_percent": 30}, "interband_ε2": {"0.5 eV": 27, "0.75 eV": 23, "1 eV": 20, "1.25 eV": 15, "1.5 eV": 10, "2 eV": 6.3, "3 eV": 9.5, "5 eV": 8.2}, "colour_CIELAB": {"L*": 63, "a*": 1, "b*": -3, "C*": 3}, "sunlight_absorbed_by_an_opaque_piece_percent": 56, "daylight_through_a_10_nm_film_percent": 50, "width_of_hyperbolic_range_eV": 0.0, "absorption_of_a_small_sphere_in_water_um2_per_um3": {"400 to 700 nm": 15, "700 to 1350 nm": 7.6}, "mean_interband_ε2_from_800_to_2500_nm": 19}, "ground_state": {"method": "r²SCAN+rVV10", "program": "dft", "energy_above_hull_meV_per_atom": 11, "magnetic_order": "none"}, "notes_on_the_results": {"notes": ["The free electrons' plasma energy is 3.06 eV (3.9 at 45° from c, 3.4 along b and 1.2 at 25° from a). The plasmon is given for light polarised in the direction in which the crystal conducts best. That polarisation's ε₁ first rises through zero at 1.96 eV, but with an ε₂ of 6.9 that is too damped to count as a plasmon. The lowest zero that is sharp, or has little loss, is the plasmon at 17.88 eV.", "Up to 8 eV, the mean ε₂ of the transitions between bands has a local peak of 11 at 3.6 eV. For light polarised in the direction in which the crystal conducts best, the ε₂ of the transitions between bands is already over 1 at 0.3 eV, the lowest energy that is looked at, so no onset is given. A clear window, in which it stays under 1 just above the plasmon, is looked for only where the plasmon lies under 5 eV.", "At 633 nm, depending on the polarisation, the reflectance runs from 33 to 36%, a contrast of 3 points.", "Between 0.5 and 5 eV, a small sphere of it in water absorbs with its most prominent peak at 1.90 eV, where its cross-section for each volume is 18 μm² per μm³ and ε is −0.86 + 7.0i for the polarisation that absorbs most. By 5 eV that cross-section has risen further, to 56. The sphere's plasmon needs ε₁ near −3.5 and a small ε₂.", "From 4.69 eV to 6.56 eV, ε₁ is negative for one polarisation and positive for another, and that is the widest of several such stretches. But to count as hyperbolic it has to be larger in size than ε₂ in both, and no such range is 0.05 eV wide. Within that stretch it comes nearest at 5.29 eV, where ε is −1.6 + 6.4i along b and 1.8 + 7.3i at 27° from a."]}, "run_times": {"this_property": ["r²SCAN+rVV10 single point with independent-particle optics (9 atoms, 288 k-points, 151 bands, k·p interpolation between the k-points): 65 s on 16 vCPUs (AMD EPYC)."]}}